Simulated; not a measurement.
{"formula": "Bi5O7I", "space_group": "C2/m", "property": "dielectric response", "method": {"name": "r²SCAN perturbation theory for the field, and r²SCAN+rVV10 finite displacements for the vibrations, at 0 K", "program": "dft", "known_error": "In our tests of r²SCAN on salts of Pb or Bi, without spin–orbit coupling, no electronic permittivity under 10 was compared with a measurement."}, "notes": ["The indices and the reflectance, at normal incidence, hold well below the gap and above the vibrations, and the polarisability is by Clausius and Mossotti's relation. A single permittivity is a mean over directions, and the single index and the reflectance follow from the mean electronic permittivity. The principal indices are listed lowest first, and the birefringence is their spread.", "Tensors have x along a and y in the plane of a and b, and a Born tensor is that of the atom at its site's listed position, with a row for each direction of the field. An element's sites are numbered in the structure's order.", "The listed frequencies are harmonic, at Γ and transverse, with each degenerate set given once, and a negative one is imaginary. Stability away from Γ wasn't calculated.", "The remaining notes are on the crystal's structure and ground state.", "Without spin–orbit coupling, a wide gap in r²SCAN+rVV10 of an oxide of Bi is typically within about 10% of the measured edge of absorption.", "With spin–orbit coupling a gap in r²SCAN+rVV10 is usually too narrow, so it needn't be nearer the real one than the gap without."], "caution": "The crystal's structure or ground state is in some doubt; see the notes after the results.", "values": {"static_permittivity": null, "electronic_permittivity": 5.82, "ionic_permittivity": null, "refractive_index": 2.41, "principal_refractive_indices": [2.349, 2.375, 2.513], "birefringence": 0.164, "reflectance_below_the_gap": 0.171, "electronic_polarisability_Å3_per_formula_unit": 35.8, "static_permittivity_tensor": null, "electronic_permittivity_tensor": [[5.56, 0, -0.06], [0, 6.32, 0], [-0.06, 0, 5.6]], "born_charges_e": [{"site": "Bi1", "mean": 4.17, "tensor": [[3.66, 0, -0.34], [0, 5.03, 0], [-0.61, 0, 3.81]]}, {"site": "Bi2", "mean": 4.21, "tensor": [[3.63, 0, -0.33], [0, 5.01, 0], [-0.11, 0, 3.99]]}, {"site": "Bi3", "mean": 4.15, "tensor": [[3.68, 0, -0.32], [0, 5.01, 0], [-0.2, 0, 3.76]]}, {"site": "Bi4", "mean": 4.64, "tensor": [[4.25, 0, -0.24], [0, 4.95, 0], [-0.23, 0, 4.71]]}, {"site": "Bi5", "mean": 4.15, "tensor": [[3.69, 0, 0.4], [0, 5.32, 0], [0.51, 0, 3.44]]}, {"site": "O1", "mean": -2.8, "tensor": [[-1.52, 0, -0.09], [0, -4.1, 0], [-0.31, 0, -2.79]]}, {"site": "O2", "mean": -2.78, "tensor": [[-2.74, 0, 0.64], [0, -2.48, 0], [0.73, 0, -3.11]]}, {"site": "O3", "mean": -2.51, "tensor": [[-2.35, 0, 0.17], [0, -1.68, 0], [0.48, 0, -3.49]]}, {"site": "O4", "mean": -2.84, "tensor": [[-2.91, 0, 0.07], [0, -4.37, 0], [0.17, 0, -1.23]]}, {"site": "O5", "mean": -2.68, "tensor": [[-2.87, 0, 0.29], [0, -2.78, 0], [-0.16, 0, -2.38]]}, {"site": "O6", "mean": -2.93, "tensor": [[-2.33, 0, 0.11], [0, -3.99, 0], [-0.21, 0, -2.48]]}, {"site": "O7", "mean": -2.92, "tensor": [[-2.2, 0, -0.26], [0, -4.25, 0], [0.01, 0, -2.31]]}, {"site": "I", "mean": -1.85, "tensor": [[-1.98, 0, -0.1], [0, -1.67, 0], [-0.07, 0, -1.91]]}], "infrared_active_frequencies_cm-1": [-32, -32, 39, 42, 52, 54, 60, 67, 75, 76, 83, 106, 112, 137, 143, 150, 160, 188, 205, 214, 256, 266, 290, 291, 330, 362, 410, 433, 455, 500, 525, 527, 531, 552, 558, 623], "permittivity_that_each_adds": null, "other_optical_frequencies_cm-1": [-35, 26, 36, 50, 50, 52, 53, 56, 61, 66, 67, 80, 84, 101, 114, 121, 136, 154, 158, 180, 183, 201, 212, 279, 282, 285, 307, 340, 376, 390, 413, 454, 500, 525, 552, 557, 558, 565, 620], "highest_polar_longitudinal_frequency_cm-1": 624}, "structure": {"cell": {"a": 18.27, "b": 4.237, "c": 13.215, "beta": 107.83}, "sites": [["Bi", "4i", 0.0271, 0, 0.3598], ["Bi", "4i", 0.0986, 0, 0.1237], ["Bi", "4i", 0.2433, 0, 0.8707], ["Bi", "4i", 0.2952, 0, 0.6334], ["Bi", "4i", 0.3793, 0, 0.4125], ["O", "4i", 0.0914, 0, 0.5222], ["O", "4i", 0.1217, 0, 0.2939], ["O", "4i", 0.1991, 0, 0.7067], ["O", "4i", 0.2135, 0, 0.1205], ["O", "4i", 0.2714, 0, 0.4373], ["O", "4i", 0.3549, 0, 0.8349], ["O", "4i", 0.4352, 0, 0.5907], ["I", "4i", 0.4243, 0, 0.1233]], "relaxed_in": "r²SCAN+rVV10", "starting_structure": "a calculated one from the Materials Project"}, "ground_state": {"method": "r²SCAN+rVV10", "program": "dft", "energy_above_hull_meV_per_atom": 12, "magnetic_order": "none"}, "notes_on_the_results": {"notes": ["Light that passes straight through the layers has indices of 2.358 and 2.513, which differ by 0.155.", "The static permittivity is too unsure to count as a result. A vibration at Γ is imaginary, at 35i cm⁻¹, so in r²SCAN+rVV10 the crystal would distort, unless zero-point motion or heat holds it. The ions' response holds only at a minimum. Moving the atoms along the vibration at 35i cm⁻¹ would lower the space group to P-1. From the electrons and the real vibrations alone, the static permittivity would be 45.5 along b, and from 15.7 to 20.0 in the plane of a and c, with a mean of 27.0. That leaves out a polar vibration that came out imaginary or at zero, so a real crystal's value may be far higher for a field along that vibration's dipole.", "The lowest optical vibration's kinetic energy is 95% Bi, and the highest one's 96% O.", "By site, the lowest vibration's kinetic energy is 93% Bi4.", "The structure's symmetry forbids piezoelectricity.", "The remaining notes are on the crystal's structure and ground state.", "The crystal lies 12 meV per atom above another structure of this formula, a measured one (COD 8104133) in space group Ibca.", "The ground state's band edges weren't searched for again with spin–orbit coupling, so its gap with that may be too wide."]}, "run_times": {"this_property": ["r²SCAN+rVV10 finite-difference Γ-point phonons with their ground state (26 atoms, 24 k-points): 17 min on 16 vCPUs (Intel Xeon).", "r²SCAN DFPT permittivity and Born charges with their ground state (26 atoms, 24 k-points, further k-points of its own for the field's response): 3.9 min on 16 vCPUs (Intel Xeon).", "Together these used 5.5 vCPU-hours."]}}